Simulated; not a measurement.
{"formula": "HfTaMoIr", "space_group": "F-43m", "property": "orbital make-up of the electronic states", "method": {"name": "r²SCAN, with Löwdin's projections of the states", "program": "our DFT code", "known_error": "In our tests on 61 crystals, our DFT code and VASP agreed within 0.05 eV on a centre and 1 point on a share nine times in ten, but another choice of orbitals often changes a share by 10 to 60% of itself, and typically moves a centre by 0.1 eV, or by 0.3 for an early metal's d and 0.7 for a metal's p."}, "notes": ["Our DFT code projects the states on free atoms' orbitals, made orthogonal by Löwdin's method, and our own script averages over energy, so counts and shares are approximate.", "A shell's centre is the mean energy of the middle 80% of its filled states, over all its element's atoms, and its marks are the means around their 10% and 90% points. Its count includes its share of the bonds, so a formally empty shell has one too.", "Energies are from the Fermi level, and states are counted down to −12 eV, or −17 for Hf 5d, Ta 5d and Mo 4d. A shell may have gaps between its marks, so its centre is a mean and needn't be a level. Weight in a distant band can pull a mark far out, and the centre too.", "Densities of states are of both spins, and are converged to about 5%, except beside narrow peaks and in dips. Those at the Fermi level are averaged over about 0.1 eV, so beside a steep edge they take in its tail.", "The rest of the states lies in shells that aren't named, such as most elements' outer s, or in no orbital, as between the atoms. Most metals' empty p shells aren't projected on, so their neighbours' counts and shares take in part of that weight.", "These states are calculated without spin–orbit coupling, which would split Hf 5d, Ir 5d and Ta 5d."], "structure": {"cell": {"a": 6.453}, "sites": [["Hf", "4a", 0, 0, 0], ["Ta", "4b", 0.5, 0.5, 0.5], ["Mo", "4c", 0.25, 0.25, 0.25], ["Ir", "4d", 0.75, 0.75, 0.75]], "relaxed_in": "r²SCAN", "starting_structure": "a calculated one from the Alexandria database"}, "values": {"filled_shells": {"Hf 5d": {"electrons_per_atom": 3.0, "centre_eV": -3.14, "lower_mark_eV": -5.5, "upper_mark_eV": -1.2}, "Ta 5d": {"electrons_per_atom": 3.8, "centre_eV": -3.08, "lower_mark_eV": -5.2, "upper_mark_eV": -1.2}, "Mo 4d": {"electrons_per_atom": 5.5, "centre_eV": -2.23, "lower_mark_eV": -5.0, "upper_mark_eV": -1.0}, "Ir 5d": {"electrons_per_atom": 7.8, "centre_eV": -4.04, "lower_mark_eV": -5.2, "upper_mark_eV": -1.9}}, "states_at_the_fermi_level_per_eV_per_atom": 0.2, "mean_states_per_eV_per_atom_in_ranges_from_the_fermi_level": {"−1.5 to 0 eV": 0.61, "−0.3 to 0 eV": 0.13, "0 to 0.3 eV": 0.36, "0 to 1.5 eV": 0.77}, "shares_at_the_fermi_level_percent": {"Mo 4d": 24, "Ta 5d": 20, "Hf 5d": 17, "Ir 5d": 10, "the rest": 28}, "states_at_the_fermi_level_per_eV_per_atom_of_its_element": {"Hf 5d": 0.14, "Ta 5d": 0.16, "Mo 4d": 0.19, "Ir 5d": 0.082}}, "ground_state": {"method": "r²SCAN", "program": "our DFT code", "energy_above_hull_meV_per_atom": 23, "magnetic_order": "none"}, "notes_on_the_results": {"notes": ["Within 1.5 eV of the Fermi level the density of states, per eV and atom and averaged over about 0.1 eV, is highest (1.31) at the lower end of that range. Within 1.5 eV of the Fermi level it is lowest (0.12) at −0.15 eV."]}, "run_times": {"this_property": ["Our DFT code, r²SCAN single point with density of states (4 atoms, 10×10×10 k-mesh, 18×18×18 k-mesh for the density of states): 24 s on 4 vCPUs (AMD EPYC)."]}}